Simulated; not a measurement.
{"formula": "Cu2CdGeTe2Se2", "space_group": "Fmm2", "property": "point defect", "of": {"defect": "Cd vacancy"}, "method": {"name": "HSE06 supercell at one k-point, with the atoms held where r²SCAN+rVV10 left them after a search in PBEsol, and corrected for its size", "program": "VASP 6.6.1, with our DFT code for the band gap and the permittivities, our DFT code for the step to the valence-band top, and pydefect 0.10.1 for the correction", "known_error": "This sort of defect wasn't checked systematically, but donors' levels deeper than 0.1 eV were 0.3 eV from measured ones on average, and anion vacancies' 0.5 eV; those tests had no host whose gap r²SCAN closes. Any check of this hybrid's levels against measurement, here or in the notes, used r²SCAN's step from the supercell's highest filled level to the valence-band top. None was repeated with the hybrid's own step, which is used here. That step is calculated in our DFT code, and is taken to be the same in VASP."}, "notes": ["Charges from +2 to −2 were calculated, in a supercell of 48 atoms whose images lie 11.0 Å apart. There, at one mean-value k-point, away from Γ, VASP relaxed twelve defect structures with PBEsol, and then, with r²SCAN+rVV10, the best at each charge that the defect held. A relaxation stops, often at its first step in the second functional, once it is predicted to gain under 4 meV more in the first or 8 meV in the second, and that gain is counted. One that runs out of steps may have up to 50 meV left. The size correction (after Kumagai and Oba) uses a static permittivity of 12.8 to 13.6 by axis, from our DFT code's perturbation theory with r²SCAN. That functional gives this crystal a direct gap of only 0.06 eV, so the permittivity is a rough one, from a coarse k-mesh that avoids the points of high symmetry.", "At a charge of 0 or above, the vacancy's holes can bond the anions around it in many ways. So further starting structures brought those anions together, or moved one towards the empty site. The most promising new structures, if any, were also relaxed in r²SCAN+rVV10, and count where it finds them clearly lower. A still lower one isn't ruled out.", "The remaining notes are on the crystal's structure and ground state.", "r²SCAN+rVV10 puts Cu's and Ag's filled d levels too high, so such a compound's gap is typically 0.6 to 1.1 eV too narrow, and can close."], "caution": "Some of these results are doubtful; see the notes after them.", "structure": {"cell": {"a": 8.407, "b": 8.452, "c": 11.439}, "sites": [["Cu", "8b", 0.25, 0.25, 0], ["Cd", "4a", 0, 0, 0.2255], ["Ge", "4a", 0, 0, 0.732], ["Te", "8c", 0, 0.2381, 0.8752], ["Se", "8d", 0.2285, 0, 0.6016]], "relaxed_in": "r²SCAN+rVV10", "starting_structure": "a calculated one from the Open Quantum Materials Database"}, "values": {"host_band_gap_eV": 0.61, "stable_charges": [0, -1, -2], "further_charges_may_be_stable": true, "transition_levels": [{"charges": "0/-1", "above_valence_band_eV": null, "below_conduction_band_eV": null}, {"charges": "-1/-2", "above_valence_band_eV": null, "below_conduction_band_eV": null}]}, "ground_state": {"method": "r²SCAN+rVV10", "program": "our DFT code", "energy_above_hull_meV_per_atom": 30, "magnetic_order": "none"}, "notes_on_the_results": {"notes": ["VASP then ran HSE06 on two of the defect's structures and on the perfect cell, with the atoms held. Those are the states that were stable in r²SCAN or might become so, and the hybrid hasn't tested any other charge. The valence-band top is the perfect cell's highest level, moved by HSE06's own step from its k-point to the true top, and the gap of 0.6 eV is HSE06's by our DFT code. Spin–orbit coupling is left out, and may narrow that gap by up to a few tenths of an eV. The step from the perfect cell's highest filled level to the valence-band top is 0.27 eV, by two HSE06 runs in our DFT code on r²SCAN+rVV10's structures: the perfect supercell at its one k-point, and the crystal's own cell on a k-mesh. Having only one k-point shifts that level, usually downwards through the exact exchange, and counting the step from it cancels that error.", "A carrier is widely spread in the hybrid. In so small a cell its exchange with itself and the size correction then make its level too deep, so that isn't settled. In our tests such acceptors came out 0.15 to 0.35 eV deeper than measured.", "As the Fermi level rises through the gap, the defect's charge goes from 0 to −1, then −2. (0/−1) isn't settled: at a charge of 0, a further hole may well be held like the one before it, but this method can't show by how much. (−1/−2) isn't settled, and came out 0.26 eV above the valence-band top and 0.35 eV below the conduction-band bottom. It isn't known whether the defect can turn positive.", "Counting from the valence-band top, the study from r²SCAN+rVV10's energies, in the same gap, has (0/−1) shallow, about 0.03 eV from the valence-band top by a hydrogen-like model; (−1/−2) shallow, about 0.12 eV from the valence-band top by a hydrogen-like model.", "At a charge of −2, its 2 nearest Se (at first 2.69 Å away) move about 0.15 Å inwards, and its 2 nearest Te (at first 2.80 Å away) move about 0.35 Å inwards. At a charge of −1, with one unpaired electron, its 2 nearest Se (at first 2.69 Å away) move about 0.1 Å inwards, and its 2 nearest Te (at first 2.80 Å away) move about 0.35 Å inwards.", "At a charge of −1 a carrier has a wide orbital, which in so small a cell gains up to 0.11 eV too much by exchange with itself, so it may be bound that much less."]}, "run_times": {"this_property": ["Our DFT code, r²SCAN single point, 2 runs (8 atoms): 12 s (4×4×4 k-mesh) and 37 s (432 k-points) on 4 vCPUs (AMD EPYC).", "Our DFT code, r²SCAN single point with band energies (8 atoms, 245 k-points, bands at 183 k-points): 16 s on 16 vCPUs (AMD EPYC).", "Our DFT code, r²SCAN single point with band energies, 3 runs (8 atoms): from 17 s (5×5×5 k-mesh, bands at 4 k-points) to 25 s (245 k-points, bands at 4 k-points) on 4 vCPUs (AMD EPYC), summing to 64 s.", "Our DFT code, HSE06 single point with band energies, 2 runs (8 atoms, 75 k-points): 90 s (bands at 4 k-points) and 1.7 min (bands at 3 k-points) on 16 vCPUs (AMD EPYC).", "Our DFT code, HSE06 single point (8 atoms, 75 k-points): 66 s on 16 vCPUs (AMD EPYC).", "Our DFT code, r²SCAN DFPT permittivity and Born charges with their ground state (8 atoms, 45 k-points): 14 min on 4 vCPUs (AMD EPYC).", "Our DFT code, r²SCAN DFPT Γ-point phonons with their ground state (8 atoms, 45 k-points): 14 min on 16 vCPUs (AMD EPYC).", "pydefect, finite-size charge corrections, 8 runs: 2 to 3 s each on 4 vCPUs, summing to 17 s.", "Our DFT code, HSE06 single point of the perfect supercell for the step to the valence-band top (48 atoms, 1 k-point): 14 s on 16 vCPUs (Intel Xeon).", "Our DFT code, HSE06 single point with band edges for the step to the valence-band top (8 atoms, 125 k-points): 16 s on 16 vCPUs (Intel Xeon).", "Its runs, timed or not, include those on the perfect crystal, and the semilocal search for the defect's structures."]}}